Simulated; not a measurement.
{"formula": "Ra2AmOsO6", "space_group": "Fm-3m", "property": "Bader charges", "method": {"name": "r²SCAN, with Bader's analysis of the density", "program": "our DFT code", "known_error": "In our tests on over 100 crystals, our DFT code's and VASP's mean charges of an element differed by 0.01 e in the median, and by about 0.3 e at most, in perchlorates, where our DFT code's match a calculation with all the electrons."}, "notes": ["A Bader charge is not an oxidation state: in a salt it's usually smaller, and in an alloy it also counts how the atoms share the space.", "Our own script averages the atoms' charges, and gives any maximum of the density on a bond between two like atoms of a non-metal or metalloid to those atoms.", "Electrons between the atoms, as in an electride, count as an atom's unless the density has a maximum there.", "The values leave out spin–orbit coupling.", "The remaining notes are on the crystal's structure and ground state.", "Nearly all the compounds of Am and Ra from which the hull is built are copies of like elements' compounds, so a missing competing phase is likelier than usual.", "A partly filled 5f shell has several states in r²SCAN, and a calculation can end in one that is up to 0.1 eV per atom above the lowest, with another gap and another ranking of the magnetic orders. In our tests against measurement, r²SCAN bound trivalent americium too weakly, by about 0.8 eV for each Am atom, and tetravalent by 0.4. So it can make americium divalent where it really isn't.", "The ground state's moments on americium are the spins alone, without the orbital moments that spin–orbit coupling brings. In trivalent americium, the usual kind, the orbital moment cancels the spin, so americium may really have no moment.", "r²SCAN puts the filled 5f levels of americium too high and the empty ones too low, which can close a gap, and then makes its magnetic order unreliable.", "Without a U, r²SCAN can turn an insulating oxide or halide with moments into a metal.", "The magnetic orders were compared without spin–orbit coupling, which is strong on Os, and can change which is lowest.", "r²SCAN can give a metal moments that are too large, or that the real one lacks, and can choose the wrong order."], "caution": "The crystal's structure or ground state is in some doubt; see the notes after the results.", "values": {"mean_charges_e": {"Ra": 1.61, "Am": 2.08, "Os": 2.25, "O": -1.26}, "mean_basin_volumes_Å3": {"Ra": 25.4, "Am": 16.3, "Os": 10.9, "O": 13.1}}, "structure": {"cell": {"a": 8.552}, "sites": [["Ra", "8c", 0.25, 0.25, 0.25], ["Am", "4a", 0, 0, 0], ["Os", "4b", 0.5, 0.5, 0.5], ["O", "24e", 0.268, 0, 0]], "relaxed_in": "r²SCAN", "starting_structure": "a guess, made by putting other elements into another crystal's structure, with its cell estimated from like compounds, by learned potentials and a fit to DFT's volumes"}, "ground_state": {"method": "r²SCAN", "program": "our DFT code", "energy_above_hull_meV_per_atom": 0, "magnetic_order": "ferrimagnetic"}, "notes_on_the_results": {"notes": ["The remaining notes are on the crystal's structure and ground state.", "A distortion to a lower symmetry strains the crystal by up to 1.2% and shifts atoms by up to 0.02 Å, which is averaged out in the structure that is given.", "Spin–orbit coupling takes the ground state's density of states at the Fermi level from 0.05 to 0.10 per eV per atom."]}, "run_times": {"this_property": ["Our DFT code, r²SCAN single point with Bader charges (10 atoms, 8×8×8 k-mesh, spin-polarised): 2.1 min on 4 vCPUs (Intel Xeon)."]}}